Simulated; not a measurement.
{"formula": "MgCO3", "space_group": "R-3c", "property": "relaxed structure and ground state", "method": {"name": "r²SCAN0", "program": "dft", "in_general": "The crystal is relaxed with density functional theory in a plane-wave PAW code, using r²SCAN0, a hybrid of r²SCAN with a quarter of exact exchange, with spin. DFT starts from a learned potential's guess (PET-MAD or PET-OMat) where that lies near the starting structure, and from the starting structure too where the guess goes far. A few collinear magnetic orders are tried wherever a moment survives, and the relaxation keeps the starting symmetry unless such an order lowers it. All this is at 0 K, for perfectly ordered crystals, without zero-point energy, spin–orbit coupling, a Hubbard U or long-range dispersion forces. Here r²SCAN relaxes each crystal first and searches its magnetic orders. r²SCAN0 then relaxes it again on a coarser k-mesh, and its energy is corrected to the usual mesh by the change that r²SCAN shows between the two. In HSE06, where we tested it, that leaves an error of about 2 meV per atom in an insulator, and up to 20 in a metal. Where both functionals give a crystal no moments and a gap of over 0.15 eV, and r²SCAN shows that the coarser mesh displaces its structure, that is corrected in the same way."}, "values": {"volume_Å3_per_atom": 9.11, "density_g_per_cm3": 3.07, "formation_energy_eV_per_atom": -2.248, "band_gap_eV": 8.51, "least_direct_gap_eV": 9.05, "magnetic_order": "none"}, "structure": {"cell": {"a": 4.604, "c": 14.885}, "sites": [["Mg", "6b", 0, 0, 0], ["C", "6a", 0, 0, 0.25], ["O", "18e", 0.2766, 0, 0.25]], "relaxed_in": "r²SCAN0", "starting_structure": "a measured one from the Crystallography Open Database", "before_relaxation": {"space_group": "R-3c", "cell": {"a": 4.635, "c": 15.019}, "sites": [["Mg", "6b", 0, 0, 0], ["C", "6a", 0, 0, 0.25], ["O", "18e", 0.2778, 0, 0.25]]}}, "measured": ["Measured at 297 K: a = 4.635 Å and c = 15.019 Å (Markgraf and Reeder, American Mineralogist 70, 590, 1985; COD 9000971). The relaxed volume is 2.2% smaller. In the measured cell, the relaxed fractional coordinates put every atom within 0.01 Å of its measured place."], "notes_on_the_results": {"notes": ["Relaxed MgCO₃: space group R-3c, 10 atoms in the primitive cell, 9.11 Å³ per atom, 3.07 g/cm³", "Neighbours: Mg has 6 O at 2.09 Å [MgO₆ octahedron]. C has 3 O at 1.27 Å. O has 1 C at 1.27 Å and 2 Mg at 2.09 Å. The shortest Mg–Mg distance is 3.64 Å.", "Formation energy: −2.248 eV per atom, from hcp Mg (space group P6_3/mmc), graphite (space group P6_3/mmc) and O₂ molecules.", "Magnetism: no moments.", "r²SCAN had relaxed the crystal to 9.28 Å³ per atom.", "Band gap (r²SCAN0): 8.51 eV, indirect, from a point near k = (0.31, 0.31, 0) to a point near k = (0, 0, 1). The least direct gap is 9.05 eV, at a point near k = (0.02, 0.02, 0.67). On this structure r²SCAN's gap is 5.91 eV, and its least direct gap is 6.55 eV. Here k is in the reciprocal axes of the conventional cell."]}, "run_times": {"this_calculation": ["r²SCAN single point, 4 runs (10 atoms): from 2 s (50 k-points) to 20 s (100 k-points, spin-polarised) on 4 vCPUs (Intel Xeon), summing to 34 s.", "r²SCAN relaxation (10 atoms, 100 k-points, 5 steps): 38 s on 4 vCPUs (Intel Xeon).", "r²SCAN0 relaxation (10 atoms, 50 k-points, 5 steps): 43 s on 16 vCPUs (AMD EPYC).", "r²SCAN single point with band energies, 3 runs (10 atoms, 100 k-points): from 3 s (bands at 11 k-points) to 5 s (bands at 29 k-points) on 4 vCPUs (Intel Xeon), summing to 13 s.", "r²SCAN0 single point with band energies (10 atoms, 4×4×4 k-mesh, bands at 4 k-points): 18 s on 16 vCPUs (Intel Xeon).", "Together these used 22 vCPU-minutes."]}}